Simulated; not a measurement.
{"formula": "NaYBr4", "space_group": "P2/m", "property": "spin–orbit splittings at the band edges", "method": {"name": "r²SCAN with spin–orbit coupling", "program": "dft", "known_error": "In our tests on 11 semiconductors with no atom heavier than tellurium, r²SCAN's split-off energies were typically 5% under the measured ones (in Carrier and Wei, arXiv:cond-mat/0403409), while its gaps are usually too narrow, and its spin splittings have had only one test against measurement (Sakano et al., arXiv:1205.3005)."}, "notes": ["The bands, and so the gap, were made self-consistent with spin–orbit coupling, with no atom moved.", "The crystal has an inversion, which with time reversal keeps every level twofold, so no band's spins are split.", "The remaining notes are on the crystal's structure and ground state.", "The gap of a halide in r²SCAN+rVV10 is typically 25 to 35% too narrow, by our tests."], "caution": "Some of these results are doubtful; see the notes after them.", "structure": {"cell": {"a": 6.265, "b": 4.152, "c": 7.248, "beta": 90.91}, "sites": [["Na", "1a", 0, 0, 0], ["Y", "1f", 0, 0.5, 0.5], ["Br", "2m", 0.2536, 0, 0.6553], ["Br", "2n", 0.2449, 0.5, 0.1884]], "relaxed_in": "r²SCAN+rVV10", "starting_structure": "a calculated one from the Alexandria database"}, "values": {"r²SCAN_gap_without_the_coupling_eV": 3.69, "r²SCAN_gap_with_the_coupling_eV": 3.57, "valence_top_at": "Γ", "conduction_bottom_at": "Γ", "valence_spin_splitting_meV": 0, "valence_spin_splitting_coefficient_α_eV_Å": 0, "conduction_spin_splitting_meV": 0, "conduction_spin_splitting_coefficient_α_eV_Å": 0}, "ground_state": {"method": "r²SCAN+rVV10", "program": "dft", "energy_above_hull_meV_per_atom": 15, "magnetic_order": "none"}, "notes_on_the_results": {"notes": ["Without the coupling, the valence edge at Γ has three levels within 320 meV. With it, the second pair of levels there lies 170 meV lower than the first, and the third 401 meV lower. The closest fit to one threefold level has a split-off energy of 201 meV. That doesn't count as a value, since levels so far apart may be unrelated, and fit by chance.", "Without the coupling, the conduction edge isn't a threefold level that lies clear of the other bands, so it gets no split-off energy."]}, "run_times": {"this_property": ["r²SCAN single point, 2 runs (6 atoms): 10 s (48 k-points) and 12 s (210 k-points) on 4 vCPUs (Intel Xeon).", "r²SCAN single point with band energies, 2 runs (6 atoms, 48 k-points): 10 s (bands at 5 k-points) and 18 s (bands at 117 k-points) on 4 vCPUs (Intel Xeon).", "r²SCAN+SOC single point with band energies (6 atoms, 48 k-points, with a search for the band edges over many further k-points): 6 s on 16 vCPUs (AMD EPYC).", "Together these used 4.9 vCPU-minutes."]}}